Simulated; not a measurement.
{"formula": "Sr2Al2Ge3", "space_group": "C2/m", "property": "optical response and colour of a metal", "method": {"name": "r²SCAN", "program": "dft", "known_error": "In our tests on 21 metals, its reflectance near 633 nm missed the measured one by 4 percentage points in the median, but by 19 to 28 in copper, TiN and AuAl₂, and in an earlier test by 38 in VN."}, "notes": ["The spectrum is that of independent particles, without local fields or spin–orbit coupling. The free electrons' damping isn't calculated, but taken as 0.1 eV. The transitions between bands are smeared by 0.1 eV, and their lifetimes, which would smooth peaks and dips, are left out.", "A reflectance is a flat surface's at normal incidence, and the colour is that of its mirror reflection in daylight. They and ε are means over polarisations. The film is free-standing and has that mean ε, and the sunlight is AM1.5G. The sphere is far smaller than the wavelength, and a value for a range is a mean over photon energy.", "The lowest plasmon is taken as the first energy at which ε₁ rises through zero with an ε₂ under 2, or under 5 if that zero is sharp. The strongest peak of energy loss can lie far higher. Over 8 eV ε₁ often grazes zero, so the plasmon can be many eV wide, and another zero could have counted. Its energy hasn't been tested against measurement."], "values": {"unscreened_plasma_energy_of_free_electrons_eV": 2.16, "least_unscreened_plasma_energy_over_polarisations_eV": 1.43, "polarisation_of_plasmon_and_onset": "in the direction in which the crystal conducts best", "lowest_plasmon_eV": 13.11, "interband_onset_eV": null, "reflectance_percent": {"450 nm": 45, "550 nm": 42, "633 nm": 40, "650 nm": 40}, "permittivity_at_633_nm": {"ε1": 13, "ε2": 11}, "interband_ε2": {"0.5 eV": 15, "0.75 eV": 7.6, "1 eV": 7.6, "1.25 eV": 5.5, "1.5 eV": 7.7, "2 eV": 11, "3 eV": 15, "5 eV": 9.4}, "colour_CIELAB": {"L*": 71, "a*": -1, "b*": -3, "C*": 3}, "sunlight_absorbed_by_an_opaque_piece_percent": 60, "daylight_through_a_10_nm_film_percent": 30, "width_of_hyperbolic_range_eV": 0.0, "absorption_of_a_small_sphere_in_water_um2_per_um3": {"400 to 700 nm": 9.3, "700 to 1350 nm": 4.4}, "mean_interband_ε2_from_800_to_2500_nm": 7.6}, "structure": {"cell": {"a": 16.777, "b": 4.207, "c": 12.2, "beta": 125.41}, "sites": [["Sr", "4i", 0.1174, 0, 0.4587], ["Sr", "4i", 0.2329, 0, 0.8388], ["Al", "4i", 0.0815, 0, 0.1426], ["Al", "4i", 0.4673, 0, 0.1938], ["Ge", "4i", 0.1064, 0, 0.9535], ["Ge", "4i", 0.3498, 0, 0.7112], ["Ge", "4i", 0.4327, 0, 0.3809]], "relaxed_in": "r²SCAN", "starting_structure": "a calculated one from the Alexandria database"}, "ground_state": {"method": "r²SCAN", "program": "dft", "energy_above_hull_meV_per_atom": 29, "magnetic_order": "none"}, "notes_on_the_results": {"notes": ["The free electrons' plasma energy is 2.16 eV (2.8 along b, 2.1 at 16° from c and 1.4 at 52° from a). The plasmon is given for light polarised in the direction in which the crystal conducts best. That polarisation's ε₁ first rises through zero at 0.84 eV, but with an ε₂ of 9.3 that is too damped to count as a plasmon. The lowest zero that is sharp, or has little loss, is the plasmon at 13.11 eV.", "Up to 8 eV, the mean ε₂ of the transitions between bands has a local peak of 18 at 3.4 eV. For light polarised in the direction in which the crystal conducts best, the ε₂ of the transitions between bands is already over 1 at 0.3 eV, the lowest energy that is looked at, so no onset is given. A clear window, in which it stays under 1 just above the plasmon, is looked for only where the plasmon lies under 5 eV.", "At 633 nm, depending on the polarisation, the reflectance runs from 35 to 43%, a contrast of 9 points by the unrounded values.", "Between 0.5 and 5 eV, a small sphere of it in water absorbs with its most prominent peak at 0.74 eV, where its cross-section for each volume is 5.6 μm² per μm³ and ε is −4.5 + 8.9i for the polarisation that absorbs most. By 5 eV that cross-section has risen further, to 56. The sphere's plasmon needs ε₁ near −3.5 and a small ε₂.", "From 3.46 eV to 4.45 eV, ε₁ is negative for one polarisation and positive for another, and that is the widest of several such stretches. But to count as hyperbolic it has to be larger in size than ε₂ in both, and no such range is 0.05 eV wide. Within that stretch it comes nearest at 3.91 eV, where ε is −5.4 + 15i at 15° from c and 5.6 + 15i at 21° from a."]}, "run_times": {"this_property": ["r²SCAN single point with independent-particle optics (14 atoms, 180 k-points, 90-point k-mesh for the optics, 186 bands, k·p interpolation between the k-points): 63 s on 16 vCPUs (AMD EPYC)."]}}